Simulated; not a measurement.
{"formula": "CuMnS4", "space_group": "P2_1/c", "property": "electric field gradients and quadrupole couplings", "method": {"name": "r²SCAN", "program": "dft", "known_error": "In our tests on 74 crystals, none a known magnet or with a U, 83 quadrupole couplings lay typically 10% from the measured ones, but small ones can be far off, and in four salts with nearly degenerate d orbitals Fe's Mössbauer splittings were mostly 1.6 to 3 times too large."}, "notes": ["The gradients are for atoms at rest. Vzz is the tensor's principal value of largest size. A coupling is the size of eQVzz/h, for the isotope's tabulated quadrupole moment Q (Stone, IAEA, INDC(NDS)-0833, 2021). A site's number counts its element's sites in the structure's order.", "The gradients are those of the magnetic state, whose order, uneven filling of the orbitals or slight distortion can give a site a gradient or an asymmetry that the structure's symmetry forbids. Where it makes a site's atoms differ, the largest is given. An NQR line leaves out the hyperfine field of that order, which would split it.", "The remaining notes are on the crystal's structure and ground state.", "Without a U, r²SCAN can turn an insulating sulfide or selenide with moments into a metal, as r²SCAN did GaV₄S₈ in our tests, though most such metals had no gap in HSE06 either.", "r²SCAN can give a metal moments that are too large, or that the real one lacks, and can choose the wrong order."], "caution": "Some of these results are doubtful; see the notes after them.", "values": {"sites": {"Cu": {"Vzz_1e21_V_per_m2": -0.36, "asymmetry": 0.64, "Vzz_axis": "towards a neighbouring S", "isotope": "63Cu", "quadrupole_coupling_size_MHz": 1.93, "highest_NQR_line_MHz": 1.03}, "Mn": {"Vzz_1e21_V_per_m2": -1.1, "asymmetry": 0.56, "isotope": "55Mn", "quadrupole_coupling_size_MHz": 8.77, "highest_NQR_line_MHz": 2.5}, "S1": {"Vzz_1e21_V_per_m2": 20.4, "asymmetry": 0.06, "isotope": "33S", "quadrupole_coupling_size_MHz": 34.3, "highest_NQR_line_MHz": 17.2}, "S2": {"Vzz_1e21_V_per_m2": 21.4, "asymmetry": 0.03, "isotope": "33S", "quadrupole_coupling_size_MHz": 35.9, "highest_NQR_line_MHz": 18.0}}}, "structure": {"cell": {"a": 5.876, "b": 5.91, "c": 5.925, "beta": 90.3}, "sites": [["Cu", "2a", 0, 0, 0], ["Mn", "2d", 0.5, 0, 0.5], ["S", "4e", 0.0968, 0.1025, 0.3985], ["S", "4e", 0.3929, 0.5981, 0.4025]], "relaxed_in": "r²SCAN", "starting_structure": "a guess, made by putting other elements into another crystal's structure, and relaxing or resizing it with learned potentials"}, "ground_state": {"method": "r²SCAN", "program": "dft", "energy_above_hull_meV_per_atom": 59, "magnetic_order": "ferromagnetic"}, "notes_on_the_results": {"notes": ["At Cu, a coarser mesh of k-points changes the gradient by 19%.", "By Löwdin's projections, Cu's d orbitals hold 9.68 electrons, and dxy + dx²−y² − (dxz + dyz)/2 − dz² is 0.00, with z along the axis of Vzz. These counts move charge from anions to cations, so they compare only between sites with like neighbours, and to about 0.03 electron. A positive imbalance makes Vzz more positive, but uneven p orbitals, which aren't counted, often outweigh it.", "At Mn, S1 and S2, a coarser mesh of k-points may change the gradient by up to a quarter, or by 0.04 × 10²¹ V/m² where it is small."]}, "run_times": {"this_property": ["r²SCAN single point with electric field gradients, 2 runs (12 atoms, spin-polarised): 57 s (420 k-points) and 1.8 min (896 k-points) on 16 vCPUs (AMD EPYC).", "r²SCAN single point (12 atoms, 420 k-points, spin-polarised): 50 s on 16 vCPUs (AMD EPYC).", "Together these used 58 vCPU-minutes."]}}